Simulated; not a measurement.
{"formula": "Co3(C2O4)(SeO3)2", "space_group": "C2/m", "property": "magnetic ground state among collinear orders", "method": {"name": "r²SCAN+U (U = 2.3 eV on Co)", "program": "dft", "known_error": "On oxides and halides with a U in our tests, it told rightly whether a magnet has a net moment or is an antiferromagnet in 158 of 184, missed measured ordered moments by 0.3 μB on average, and gave an order to 10 of 11 that really have none."}, "notes": ["The moments are spins alone, and a site's is that within a sphere whose radius is about 0.4 of its atom's shortest bond.", "A label such as Co1 counts that element's sites, in the structure's order.", "In our tests on oxides, the gap in r²SCAN with a U missed measured ones by 0.5 eV on average, and was about as often too wide as too narrow."], "caution": "Some of these results are doubtful; see the notes after them.", "values": {"magnetic_order": "antiferromagnetic", "kind_of_order_is_decided_in_this_method": true, "net_moment_μB_per_formula_unit": 0.0, "site_moments_μB": {"Co1": [2.61, -2.61], "Co2": [2.62, -2.62], "O4": [0.05, -0.05, 0.0]}, "list_of_orders": [{"order": "the ground state's order (spins opposed in all of the Co2–Co2 pairs at 3.37 Å, half of the Co1–Co2 pairs at 3.67 Å, all at 3.71 Å and all of the Co2–Co2 pairs at 5.59 Å)", "energy_meV_per_magnetic_atom": -11.1}, {"order": "spins opposed in none of the Co2–Co2 pairs at 3.37 Å, all of the Co1–Co2 pairs at 3.67 Å, none at 3.71 Å and all of the Co2–Co2 pairs at 5.59 Å", "energy_meV_per_magnetic_atom": -11.1}, {"order": "spins opposed in none of the Co2–Co2 pairs at 3.37 Å, all of the Co1–Co2 pairs at 3.67 Å, all at 3.71 Å and all of the Co2–Co2 pairs at 5.59 Å", "energy_meV_per_magnetic_atom": -10.0}, {"order": "parallel spins", "energy_meV_per_magnetic_atom": 0}]}, "structure": {"cell": {"a": 9.212, "b": 6.531, "c": 7.819, "beta": 117.24}, "sites": [["Co", "2a", 0, 0, 0], ["Co", "4i", 0.3084, 0, 0.8185], ["C", "4i", 0.043, 0, 0.4345], ["Se", "4i", 0.3414, 0, 0.2575], ["O", "4i", 0.0508, 0, 0.7444], ["O", "4i", 0.1953, 0, 0.516], ["O", "4i", 0.4417, 0, 0.1219], ["O", "8j", 0.197, 0.1882, 0.1528]], "relaxed_in": "r²SCAN+U (U = 2.3 eV on Co)", "starting_structure": "a calculated one from the Materials Project"}, "ground_state": {"method": "r²SCAN+U", "program": "dft", "energy_above_hull_meV_per_atom": 101}, "notes_on_the_results": {"notes": ["By their coarse meshes of k-points, the list's energies can be several meV off.", "Spins are opposed in all of the Co2–Co2 pairs at 3.37 Å and in half of the Co1–Co2 pairs at 3.67 Å.", "This is the lowest state found from 15 collinear starts. The list's distances and energies, per Co, are from rougher runs with fewer k-points, on the structure relaxed from parallel spins. With the full k-points, and relaxed only where that promised a gain, this state lies 11.2 meV per Co below parallel spins. Relaxing this order promised next to no gain, so its structure is the one to which the parallel start relaxed. The list leaves out further states, from −9.9 up.", "The electrons with a U may settle in several states, and this is the lowest that a search found in this cell."]}}